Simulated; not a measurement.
{"material": "amorphous SiO₂/largely crystalline HfO₂ with an oxide layer of 50% Ce and 50% Cs, at 3.6×10¹⁴ cations/cm²", "family": "thinner and thicker dipole layers between amorphous silica and largely crystalline hafnia", "design": {"dopant": "Ce", "codopant": "Cs", "share": 50, "cations": 4}, "added_cations_1e14_per_cm2": {"Ce": 1.81, "Cs": 1.81}, "method": "Learned potentials made this structure. NEP89 quenched the two films, and PET-MAD relaxed them, and then, with every mass set to 25 u, melted the middle of the stack at 5000 K, held it at 3200 K for 4.5 ps, cooled it to 1400 K in 9 ps and then to 100 K, and relaxed it. r²SCAN at 500 eV (PAW, Γ point, dipole correction) then relaxed it for up to 12 steps, towards 0.12 eV/Å. Atoms tagged 0 stayed where the potentials put them, and those tagged 2 moved as one body. The undoped stacks' and crystalline oxides' values were calculated beforehand in the DFT code, with the same PAW files. A threshold shift is the vacuum step of a blank, which is the same stack with a layer of HfO₂, less this stack's. The blank's layer has as many cations as this one. What HSE06 adds to the blank is taken from a blank with eight. No cell was tested for whether bonds still join the silica to the hafnia.", "check_against_measurements": "At this dose the method failed its check. With La, Al and Y, mean shifts from the blank were 0.165 V off, where predicting no shift gives 0.166, though the three came out in the measured order. From the stack with no layer, which wasn't the check's zero, they were 0.05 V off. The measured values were interpolated or scaled from other doses, and the other elements and quantities are unchecked at this one. No measured shift was compared for Ce. No measured shift was compared for Cs.", "limits": "There is no silicon channel, gate metal or fixed charge, and the layer was put at the interface by hand. The potentials have no explicit long-range electrostatics. PET-MAD's energies favour large dipoles more than r²SCAN's do, so it probably exaggerates differences between layers. The slab's free faces can set its gap. The melt's height is fixed by an assumed volume for each oxide, which the added thickness mostly repeats.", "note": "This is one small glass. Its step scatters from glass to glass by 0.6 to 1.2 V, depending on the layer, so only the mean of many is a prediction. A state's shares are as the DFT code divides it among the atoms, and another division would give other shares.", "zero_of_the_shifts": "The blank only adds HfO₂ to HfO₂, which should shift nothing, yet its vacuum step lies 0.21 ± 0.05 V from that of the stack with no layer, for an unknown cause. So the zero of these shifts is unsure by about that much, and those from the blank were mostly more negative than the measured ones.", "threshold_shift_of_all_cells_V": {"mean": -0.886, "standard_error": 0.075, "cells": 119, "mean_from_the_stack_with_no_layer": -0.658}, "r2SCAN": {"vacuum_step_hafnia_less_silica_eV": -0.615, "slab_gap_eV": 1.523, "highest_filled_state_shares": {"Si": 0.0, "O": 0.96, "Hf": 0.04, "Cs": 0.0, "Ce": 0.0}, "lowest_empty_state_shares": {"Si": 0.0, "O": 0.03, "Hf": 0.0, "Cs": 0.0, "Ce": 0.96}, "threshold_shift_V": -1.078, "largest_force_left_eV_per_angstrom": 0.746, "dopants": {"Ce": {"effective_coordination_number": 4.32, "oxygen_bond_angstrom": 2.193, "share_of_its_oxygens_on_Si": 0.5, "share_of_its_oxygens_on_Hf": 0.7}, "Cs": {"effective_coordination_number": 8.75, "oxygen_bond_angstrom": 3.225, "share_of_its_oxygens_on_Si": 0.89, "share_of_its_oxygens_on_Hf": 0.39}}, "Si_O_Si_bridges": 42, "oxygens_on_one_Si": 12, "O_O_bonds": 0}, "structure_from_the_learned_potentials": {"cell_angstrom": [10.5, 10.5, 28.0], "elements": "Si Si O O O Si O Si Si O O Si O O Si O O O O O O Si O O Si Si Si Si O O O Si O O O O Si O Si O O O O O Si O O O Si O O Si O Si O O Si O O O Si O Si O O O O O Si O Si O Hf O Hf O O O O O O O O O Hf Hf Hf Hf O O O O O O O Hf Hf Hf O O O O O Hf Hf O O O O Hf O Hf O O O Hf O Hf Hf O Hf O O Hf O O O O Hf Hf Hf O Hf O O O O O Hf O Hf O O O O O O Cs Ce Ce O O Cs", "tags": "110100111011100001001011010000100110001000000011011111000101111100111011111111111121212121222112112221222221222212122122121212212121112121111222111111111", "positions_angstrom": [[7.984, 4.432, 13.1], [5.789, 7.604, 9.371], [6.332, 1.3, 5.032], [0.354, 5.785, 11.722], [5.314, 8.679, 8.24], [4.929, 1.329, 5.886], [3.623, 2.527, 9.901], [7.173, 3.571, 10.136], [4.544, 1.157, 16.066], [9.841, 3.925, 6.759], [5.649, 4.097, 9.96], [1.029, 5.564, 15.07], [1.065, 3.272, 11.438], [1.359, 10.039, 5.279], [8.41, 9.022, 7.226], [3.289, 8.158, 5.459], [5.456, 6.79, 6.256], [7.56, 4.319, 11.523], [3.045, 9.826, 7.472], [9.927, 9.384, 6.797], [4.363, 7.214, 10.028], [8.284, 3.799, 7.221], [1.696, 0.972, 10.232], [3.253, 1.415, 15.146], [10.483, 0.13, 5.924], [0.467, 7.261, 11.058], [7.74, 1.018, 5.807], [6.879, 6.454, 6.95], [4.402, 2.863, 5.966], [0.426, 1.409, 6.794], [9.719, 1.635, 10.661], [3.821, 6.833, 6.238], [3.861, 0.31, 5.196], [9.518, 3.872, 13.049], [7.806, 5.951, 13.612], [8.003, 7.577, 6.621], [0.567, 2.962, 7.186], [3.082, 6.84, 7.717], [0.66, 2.206, 10.254], [7.867, 2.301, 6.793], [8.279, 9.181, 8.818], [9.19, 0.723, 5.053], [6.716, 6.516, 8.569], [3.444, 5.372, 5.612], [4.472, 10.071, 8.245], [1.948, 3.514, 6.611], [1.462, 6.987, 14.464], [4.148, 10.458, 9.769], [2.856, 9.693, 5.842], [9.459, 7.614, 10.526], [7.219, 1.953, 10.404], [2.988, 6.598, 9.36], [6.755, 8.074, 10.587], [8.338, 1.11, 11.274], [8.104, 3.951, 8.813], [0.556, 2.949, 8.804], [3.469, 4.04, 6.561], [0.864, 8.387, 12.116], [7.447, 10.14, 6.588], [6.455, 7.954, 15.464], [4.089, 3.995, 9.577], [3.635, 1.022, 12.147], [0.446, 4.357, 12.463], [3.067, 5.136, 10.158], [3.98, 4.497, 8.066], [5.157, 0.792, 7.42], [1.32, 4.431, 13.845], [8.322, 9.991, 11.228], [3.29, 1.078, 10.632], [7.414, 4.981, 6.525], [8.264, 8.671, 10.331], [1.587, 7.239, 9.858], [8.032, 6.535, 18.837], [2.081, 5.092, 16.207], [7.944, 1.448, 18.823], [8.142, 7.831, 17.294], [9.647, 0.232, 18.977], [9.326, 8.343, 14.897], [4.132, 7.757, 17.198], [0.274, 0.293, 13.782], [7.266, 5.433, 17.26], [9.482, 2.718, 19.286], [2.515, 9.636, 22.959], [6.013, 7.607, 19.042], [2.513, 2.952, 21.434], [2.767, 3.875, 17.629], [6.012, 8.201, 21.439], [9.467, 9.402, 17.517], [4.263, 6.798, 20.953], [6.385, 2.876, 19.253], [9.514, 9.632, 22.964], [7.763, 9.32, 21.146], [2.512, 1.576, 22.906], [9.498, 8.02, 19.356], [4.602, 4.907, 18.022], [4.265, 0.287, 22.531], [2.509, 9.075, 17.209], [8.235, 6.766, 15.382], [2.513, 6.826, 22.909], [0.763, 9.319, 21.143], [0.766, 6.798, 20.952], [7.346, 10.203, 17.836], [0.763, 4.069, 21.141], [6.013, 2.953, 21.434], [7.764, 0.285, 22.532], [2.511, 4.384, 22.96], [7.762, 6.8, 20.953], [0.651, 8.103, 17.345], [4.262, 1.548, 20.95], [7.764, 5.536, 22.532], [0.766, 1.548, 20.948], [9.514, 2.952, 21.433], [9.682, 5.494, 18.761], [6.015, 4.381, 22.963], [4.546, 2.604, 16.909], [4.263, 5.536, 22.534], [7.765, 1.548, 20.949], [6.026, 8.743, 17.158], [0.764, 5.535, 22.531], [9.514, 6.823, 22.906], [0.708, 1.703, 18.816], [4.264, 4.07, 21.146], [2.522, 8.056, 19.245], [9.514, 8.202, 21.438], [1.586, 0.21, 17.762], [4.266, 9.322, 21.142], [9.513, 1.572, 22.902], [2.376, 2.789, 19.305], [2.514, 8.202, 21.436], [6.22, 3.746, 17.516], [0.764, 0.287, 22.53], [7.634, 2.398, 17.009], [4.071, 6.652, 18.863], [5.894, 0.944, 15.199], [6.013, 9.63, 22.968], [9.604, 0.447, 16.222], [9.514, 4.382, 22.961], [2.303, 5.493, 18.839], [0.567, 8.73, 14.036], [9.969, 5.654, 15.544], [0.686, 6.726, 18.871], [6.014, 1.57, 22.901], [7.764, 4.07, 21.144], [6.011, 6.821, 22.909], [1.957, 9.49, 15.347], [7.219, 3.515, 14.215], [4.427, 10.267, 16.965], [4.75, 9.019, 12.995], [1.14, 1.217, 15.335], [7.947, 1.524, 14.898], [1.115, 2.716, 17.064], [8.08, 1.344, 12.845], [4.27, 3.556, 13.184]]}, "structure_after_r2SCAN": {"cell_angstrom": [10.5, 10.5, 28.0], "elements": "Si Si O O O Si O Si Si O O Si O O Si O O O O O O Si O O Si Si Si Si O O O Si O O O O Si O Si O O O O O Si O O O Si O O Si O Si O O Si O O O Si O Si O O O O O Si O Si O Hf O Hf O O O O O O O O O Hf Hf Hf Hf O O O O O O O Hf Hf Hf O O O O O Hf Hf O O O O Hf O Hf O O O Hf O Hf Hf O Hf O O Hf O O O O Hf Hf Hf O Hf O O O O O Hf O Hf O O O O O O Cs Ce Ce O O Cs", "tags": "110100111011100001001011010000100110001000000011011111000101111100111011111111111121212121222112112221222221222212122122121212212121112121111222111111111", "positions_angstrom": [[8.323, 4.634, 13.145], [5.773, 7.593, 9.365], [6.332, 1.3, 5.032], [0.4, 5.874, 11.687], [5.314, 8.679, 8.24], [4.929, 1.329, 5.886], [3.79, 2.538, 9.864], [7.252, 3.643, 10.194], [5.617, 1.529, 15.81], [9.841, 3.925, 6.759], [5.728, 4.217, 10.045], [1.846, 5.887, 14.61], [1.095, 3.286, 11.345], [1.359, 10.039, 5.279], [8.41, 9.022, 7.226], [3.289, 8.158, 5.459], [5.456, 6.79, 6.256], [7.764, 4.332, 11.597], [3.045, 9.826, 7.472], [9.927, 9.384, 6.797], [4.344, 7.206, 10.01], [8.284, 3.799, 7.221], [1.8, 1.012, 10.185], [4.575, 1.657, 14.605], [10.483, 0.13, 5.924], [0.495, 7.309, 10.926], [7.74, 1.018, 5.807], [6.879, 6.454, 6.95], [4.402, 2.863, 5.966], [0.426, 1.409, 6.794], [9.782, 1.516, 10.541], [3.821, 6.833, 6.238], [3.861, 0.31, 5.196], [9.828, 3.927, 13.145], [8.364, 6.227, 13.406], [8.003, 7.577, 6.621], [0.567, 2.962, 7.186], [3.082, 6.84, 7.717], [0.697, 2.182, 10.212], [7.867, 2.301, 6.793], [8.279, 9.181, 8.818], [9.19, 0.723, 5.053], [6.716, 6.516, 8.569], [3.444, 5.372, 5.612], [4.472, 10.071, 8.245], [1.948, 3.514, 6.611], [2.338, 7.197, 13.813], [4.201, 10.478, 9.796], [2.856, 9.693, 5.842], [9.439, 7.655, 10.559], [7.25, 2.02, 10.42], [2.981, 6.565, 9.334], [6.746, 8.058, 10.576], [8.387, 1.154, 11.236], [8.104, 3.951, 8.813], [0.556, 2.949, 8.804], [3.469, 4.04, 6.561], [1.084, 8.56, 11.709], [7.447, 10.14, 6.588], [7.482, 8.536, 15.019], [4.177, 4.038, 9.589], [3.635, 1.217, 12.174], [0.683, 4.451, 12.374], [3.109, 5.124, 10.178], [3.98, 4.497, 8.066], [5.157, 0.792, 7.42], [1.831, 4.565, 13.524], [8.199, 10.037, 11.222], [3.366, 1.148, 10.622], [7.414, 4.981, 6.525], [8.239, 8.695, 10.335], [1.506, 7.103, 9.665], [9.15, 7.117, 18.303], [3.013, 5.458, 15.643], [9.119, 2.048, 18.32], [9.276, 8.421, 16.787], [10.766, 0.792, 18.602], [10.252, 8.727, 14.374], [5.269, 8.264, 16.618], [0.99, 0.572, 13.325], [8.351, 6.011, 16.725], [10.724, 3.267, 18.704], [3.697, 10.196, 22.402], [7.148, 8.192, 18.521], [3.695, 3.512, 20.877], [3.916, 4.326, 17.074], [7.195, 8.761, 20.882], [10.733, 9.935, 17.166], [5.445, 7.358, 20.396], [7.552, 3.475, 18.592], [10.697, 10.193, 22.407], [8.945, 9.88, 20.59], [3.695, 2.136, 22.349], [10.692, 8.546, 18.82], [5.747, 5.43, 17.313], [5.447, 0.847, 21.974], [3.553, 9.452, 16.696], [9.113, 7.23, 14.995], [3.696, 7.387, 22.352], [1.946, 9.88, 20.587], [1.948, 7.359, 20.396], [8.579, 10.767, 17.412], [1.945, 4.63, 20.584], [7.196, 3.513, 20.877], [8.947, 0.846, 21.975], [3.693, 4.945, 22.403], [8.944, 7.36, 20.396], [1.756, 8.395, 16.753], [5.444, 2.109, 20.393], [8.946, 6.096, 21.976], [1.948, 2.108, 20.391], [10.696, 3.512, 20.876], [10.762, 6.017, 18.245], [7.197, 4.941, 22.406], [5.609, 3.035, 16.46], [5.445, 6.096, 21.978], [8.947, 2.108, 20.392], [7.143, 9.464, 16.654], [1.946, 6.096, 21.975], [10.696, 7.383, 22.35], [1.872, 2.157, 18.231], [5.446, 4.63, 20.589], [3.677, 8.533, 18.678], [10.696, 8.762, 20.881], [2.363, 0.397, 17.31], [5.449, 9.883, 20.586], [10.696, 2.132, 22.345], [3.508, 3.306, 18.745], [3.697, 8.763, 20.88], [7.36, 4.246, 16.745], [1.947, 0.847, 21.973], [8.93, 2.96, 16.491], [5.262, 7.158, 18.267], [7.051, 0.971, 15.314], [7.195, 10.19, 22.411], [10.722, 0.925, 15.731], [10.696, 4.943, 22.404], [3.484, 5.979, 18.258], [1.444, 9.003, 13.562], [10.829, 6.08, 15.123], [1.834, 7.134, 18.34], [7.197, 2.13, 22.344], [8.946, 4.63, 20.587], [7.193, 7.382, 22.352], [2.983, 9.85, 14.765], [7.586, 3.918, 14.427], [5.253, 10.789, 16.823], [5.598, 9.524, 12.915], [2.422, 1.536, 14.416], [9.07, 1.811, 14.695], [2.498, 2.924, 16.41], [8.277, 1.541, 12.78], [4.82, 4.393, 13.007]]}, "run_times": ["melt and quench of 2 cells with the learned potential PET-MAD, 64 runs (153 atoms): 3,071 to 5,132 s each on 4 vCPUs (AMD EPYC, Intel Xeon).", "r²SCAN relaxation, 125 runs (153 atoms): 310 to 4,930 s each on 16 vCPUs (AMD EPYC, Intel Xeon).", "HSE06 single point, 4 runs (153 atoms): 398 to 984 s each on 16 vCPUs (AMD EPYC, Intel Xeon).", "r²SCAN relaxation, with no result as it passed its time limit: 21,604 s on 16 vCPUs (AMD EPYC)."]}